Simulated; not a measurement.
{"formula": "RbNi2Se3", "space_group": "R-3m", "property": "band gap", "method": {"name": "HSE06, without phonons or spin–orbit coupling, but for the values that name the coupling", "program": "dft", "known_error": "In our tests on eight compounds of Cr, Fe, Co or Ni without moments, HSE06's gap was always wider than the measured one, by 0.5 to 2.3 eV, about as much as it lay above plain r²SCAN's."}, "notes": ["HSE06's band edges were sought on its k-mesh, at points where the ground state's bands lie at or near their edges, and where its own levels pointed to a narrower gap. So a place that symmetry doesn't fix is usually taken from those bands, and is only rough.", "Coordinates of k are in the reciprocal axes of the conventional cell."], "values": {"band_gap_eV": 1.03, "gap_type": "indirect", "valence_top_at": "near k = (0.17, 0.42, 1)", "conduction_bottom_at": "zone-boundary point k = (0, 0.5, 1)", "least_direct_gap_eV": 1.09, "least_direct_gap_at": "zone-boundary point k = (0, 0.5, 1)", "band_gap_with_spin_orbit_eV": 0.97}, "structure": {"cell": {"a": 6.986, "c": 20.588}, "sites": [["Rb", "6c", 0, 0, 0.1986], ["Ni", "3a", 0, 0, 0], ["Ni", "9e", 0.5, 0, 0], ["Se", "18h", 0.1619, 0.8381, 0.6088]], "relaxed_in": "r²SCAN", "starting_structure": "a calculated one, made by putting other elements into a structure from the Materials Project or the Crystallography Open Database and relaxing it with the learned potential PET-OMat"}, "ground_state": {"method": "r²SCAN", "program": "dft", "energy_above_hull_meV_per_atom": 2, "band_gap_eV": 0.54, "magnetic_order": "none"}, "notes_on_the_results": {"notes": ["At their nearest, the two edges' k-points lie 0.15 Å⁻¹ apart.", "The gap with spin–orbit coupling is HSE06's, less the 0.06 eV that the coupling takes from the gap in r²SCAN on this structure."]}, "run_times": {"this_property": ["HSE06 single point with band energies (12 atoms, 4×4×4 k-mesh, bands at 1 k-point): 30 s on 16 vCPUs (AMD EPYC).", "HSE06 single point (12 atoms, 4×4×4 k-mesh): 17 s on 16 vCPUs (AMD EPYC).", "r²SCAN+SOC single point with band energies (12 atoms, 4×4×4 k-mesh, with a search for the band edges over many further k-points): 14 s on 16 vCPUs (AMD EPYC).", "Together these used 16 vCPU-minutes.", "Of these, the runs added for a study of the band edges with spin–orbit coupling (methods run: r²SCAN+SOC) used 3.7 vCPU-minutes.", "A calculation may also rest on runs that weren't added for it."]}}